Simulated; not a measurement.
{"formula": "TiCo2Au", "space_group": "P4/mmm", "property": "magnetocrystalline anisotropy and orbital moments", "method": {"name": "r²SCAN with spin–orbit coupling, in the projected form, by second variation, summed by tetrahedra, without the spins' canting", "program": "dft", "known_error": "On 20 ferromagnetic metals in our tests, given their measured structures and orders, it had the measured easy direction for 16 and the anisotropy constant within a factor of two for 10, but another order can reverse its sign. r²SCAN has no unique form for spins that can tilt. On 60 random magnets with small cells, in the DFT code but with smearing, older PAW data and coarser k-meshes, the spin–orbit part in its multicollinear form, which we trust less, differed from the projected form's by a median of 21%, and had the other sign for 6."}, "notes": ["In the calculated order, spins are opposed in all of the Co–Ti pairs at 2.62 Å and in none of the Co–Co pairs at 2.71 Å. The real crystal's pattern can be another.", "With so heavy an element, second variation can be a third off a self-consistent result.", "The anisotropy is for 0 K, and includes the dipolar energy. We haven't tested the orbital moments against measurements.", "The remaining notes are on the crystal's structure and ground state.", "r²SCAN puts the magnetic metals Cr, Fe and Co too low in energy beside many of their compounds, so one that has been made can seem unstable, most of all where that element is among its competing phases.", "r²SCAN can give a metal moments that are too large, or that the real one lacks, and can choose the wrong order."], "values": {"anisotropy_constant_MJ_per_m3": -1.84, "anisotropy_energy_meV_per_magnetic_atom": -0.2, "easy_plane_at_right_angles_to": "c", "direction_is_clear_of_the_k_point_error": true, "field_that_turns_it_out_of_the_plane_T": 20, "spin_magnetisation_T": 0.23, "orbital_moments_μB": {"spins along c": {"Ti": -0.037, "Co": 0.045, "Au": -0.009}, "spins along a": {"Ti": -0.016, "Co": 0.038, "Au": -0.011}}}, "structure": {"cell": {"a": 3.831, "c": 3.589}, "sites": [["Ti", "1a", 0, 0, 0], ["Co", "2e", 0, 0.5, 0.5], ["Au", "1c", 0.5, 0.5, 0]], "relaxed_in": "r²SCAN", "starting_structure": "a calculated one from the Alexandria database"}, "ground_state": {"method": "r²SCAN", "program": "dft", "energy_above_hull_meV_per_atom": 114, "magnetic_order": "ferrimagnetic"}, "notes_on_the_results": {"notes": ["Spin–orbit coupling is added to the collinear state by second variation. In r²SCAN the spin moments within atomic spheres are Ti −0.73, Co 1.15 μB. The magnetic atoms are taken to be those of Ti and Co.", "The spins lie in the plane at right angles to c. Along c they cost 0.201 meV per magnetic atom more, so K = −1.84 MJ/m³, to within about 0.13 from the k-points and how they are summed.", "In meV per magnetic atom, the energy along a less that along c is made of −0.171 from spin–orbit coupling in second variation with smearing, −0.023 from removing the smearing and −0.007 from the dipolar fields between the atoms (without a sample's shape). Half the change in each element's spin–orbit energy is Ti −0.005, Co −0.038, Au −0.110. That splits what two elements cause together equally between them, and would add up to the first part if second order were exact.", "Orbital moments are means over a site's atoms, projected on orthogonalised (Löwdin) atomic orbitals, in second variation, and positive where parallel to the atom's spin.", "As a magnet it has no easy axis, and so no magnetic hardness.", "The dipolar part is summed over the spin density of the run without spin–orbit coupling. It leaves out each atom's field on itself, taking an atom to be all the points that lie nearest to it.", "In its projected form, r²SCAN sees the spin density only along the direction that is being tested, so a tilt of the spins away from that direction has no exchange field. Symmetry lets the spins cant when they lie along some of these directions. The projected form leaves out the energy of that canting, which can exceed the whole anisotropy, and reverse its sign.", "The finest k-mesh has 18,522 points. The directions' energies are summed on it by tetrahedra, which have no smearing but converge more slowly with the k-mesh. The density, the spin and orbital moments and the elements' shares have a Gaussian smearing of 0.1 eV. The PAW data and the cutoff, of 561 eV, are the defaults of the DFT code."]}, "run_times": {"this_property": ["r²SCAN single point (4 atoms, 686 k-points, spin-polarised): 12 s on 4 vCPUs (Intel Xeon).", "NumPy and SciPy, dipolar sum over the spin density: 2 s on 4 vCPUs (Intel Xeon).", "r²SCAN single point with force-theorem magnetic anisotropy, continued from the converged state, 2 runs (4 atoms, 686 k-points, spin-polarised): 79 s (5,488-point k-mesh for the non-self-consistent bands) and 2.6 min (18,522-point k-mesh for the non-self-consistent bands) on 4 vCPUs (Intel Xeon).", "Together these used 16 vCPU-minutes."]}}